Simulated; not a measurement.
{"what": "the N 1s, Ti 2p and Al 2p XPS lines at a defect", "defect": "N in place of O", "place": "1.9 Å from the electrode's outer plane at interface 1", "stack": "amorphous Al₂O₃ between TiN(001) electrodes with 5.2 more O per nm²", "series": ["XPS lines: Impurities in place of O at interface 1, in a stack of amorphous Al₂O₃ between TiN(001) electrodes with 5.2 more O per nm², by the element", "XPS lines: N in place of O at the interface, for amorphous Al₂O₃ between electrodes, by the electrode"], "model": "The clean cell has 312 atoms and an area of 116 Å², with sides of 10.8 and 10.8 Å. It repeats the electrode and the oxide with no vacuum, so it's a shorted capacitor with two interfaces, whose outer planes of metal are 18.9 Å apart. The electrode is 5 atomic planes of rock-salt TiN(001). It has r²SCAN's lattice. The oxide has 6 O atoms beyond its formula for each interface. So thin a glass lies partly in layers along the electrodes. The learned potential PET-MAD melted the oxide and cooled it over 19 ps to its bulk's density, with springs that kept the electrode whole and the layers from mixing. r²SCAN took the lowest of 3 such stacks, tried 14 local disturbances on it (none of the last round lowered it by over 0.06 eV), and relaxed its atoms and period. It is one model, and a real interface has many structures. A barrier comes from a straight line through the oxide's inner potentials, extended towards the metal, though in a glass they can bend. ", "method": "XPS binding energies by ΔSCF in VASP 6.6.1, with plane waves to 420 eV and PAW potentials, in the meta-GGA r²SCAN, the meta-GGA LAK and the GGA PBEsol, each self-consistent. A binding energy is the total energy with one core electron taken from one atom, less the ground state's, with the atoms held. The valence electrons relax about the hole. The hole is spherical and has no spin, and the other core electrons are frozen, so there are no multiplets, spin–orbit splittings, satellites or widths. The structures were relaxed beforehand in our DFT code's r²SCAN. The runs have the one k-point (¼, ¼, 0), 0.2 eV of Gaussian smearing and no spin. The electron goes to the Fermi level, so the cell stays neutral. The hole's periodic images are removed by this study's own model of a Gaussian charge between grounded plates, with the oxide's calculated optical permittivity. The metal's electrons screen the hole, partly on its own atom, whose gain is counted in the bands within about 1 eV of the Fermi level. Holes are made only in the metal and within about 5.5 Å of it, since in so small a cell a further one and its images can pull the oxide's conduction band down to the Fermi level. The defect has the lowest form that a search found near its site, from starts that were built by rule or proposed by learned potentials. It's named as it was built, and its bonds show what it became. Only a few of the added and near atoms have a hole. Most near ones were picked for a bond to an added atom or for the largest change of their potential in our DFT code, so they aren't typical. The Fermi level sets its charge. Its own images are removed by that model too, with the static permittivity and a charge that is fitted to the far atoms' levels. The PAW files are Al_GW, N, O and Ti_sv. Where mixing didn't settle, a run went on by direct minimisation, and any error from FEXCP is that first try's.", "known_errors": "Against measurements, this study's HSE06 values (r²SCAN's at metals) were off on average by 0.32 eV (28.4%) in 55 shifts of atoms at interfaces or defects (with the right sign in 50 of the 51 of 0.3 eV or more), 0.33 eV (12.1%) in 16 shifts between layers (with the right sign in 16 of the 16 of 0.3 eV or more) and 0.42 eV (42% of a typical shift of 1 eV) in 38 lines counted from another element's or from a metal's Fermi level. Our marks are 25% with nine right signs in ten for each of the first two groups, and 0.5 eV for the third. By those, the first misses. Without GeO₂'s values, whose miss led us to change Ge's PAW file, the first group was 0.29 eV (26.6%) off, and the first misses. 49 more measured values have no calculated one. A measured peak's assignment to a bonding is itself often inferred, and some were measured on another shell, as Ga's and Ge's 3d. As a test of the frozen core, HSE06's shifts between gas molecules were set against all-electron ΔSCF in PySCF: N 1s was, on average over 5 shifts, 0.07 eV (2%) off; Ti 2p was, in one shift, 0.29 eV (7%) too large; Al 2p was, on average over 2 shifts, 0.15 eV (12%) off. The oxide's binding energies include this model's interface dipole, and are probably too high: against 18 measurements, such stacks' barriers for electrons in our DFT code's HSE06 were 0.8 eV off on average (25%) with oxidised interfaces and 1.3 eV (42%) with stoichiometric ones, mostly too low. In r²SCAN, in two stacks on Ru, a 4 × 4 mesh of k-points lowered the metal's line by 0.12 to 0.13 eV, which can be most of a metal atom's shift, and six of the oxide's by up to 0.06 eV (6% of a shift of 1 eV). In four stacks, twice the area moved eight of the oxide's lines by −0.07 to +0.12 eV. It raised most those whose hole draws part of an electron into the oxide, as happens where the barrier is low. ", "conventions": "A shift is positive where the binding energy is higher, and counts from a layer's mean line in the clean stack: N 1s and Ti 2p from that of the electrode and Al 2p from that of the amorphous Al₂O₃. A mean line is that of the layer's regular inner atoms, with their mean initial state and the mean screening of up to three of them. In the oxide they are those 3 to 5.5 Å from the metal, which screens them more than it would a thick film, and so unevenly that this zero is uncertain by a few tenths of an eV. A shift's initial-state part is that of the core's Kohn–Sham level in the ground state, and its final-state part is the rest, which comes from how the hole is screened. Each binding energy is calculated as a difference from the same line in a gas, and put on an absolute scale by the measured N 1s at 405.56 eV in NH₃ (as given in Huang, J. Chem. Theory Comput., 20, 7990, 2024), Ti 2p₃/₂ at 465.4 eV in TiCl₄ (as given in Kahk, Faraday Discuss., 236, 364, 2022) and Al 2p at 79.33 eV in Al(C₅H₇O₂)₃ (as given in Schaaf, Lawrence Berkeley Laboratory preprint LBL-4176, 1975, on an old scale that is probably about 0.2 eV low). A shift uses no measured value. Bader charges are our DFT code's, in r²SCAN, without the hole. Atoms keep their numbers in the clean stack. A depth counts from the plane that divides two layers, which an interface's own atoms can lie on either side of. Added atoms follow the last. A change is an atom's binding energy with the defect, less its own in the clean stack. Places in Å count from the defect's centre, with z across the layers.", "mean_lines_of_the_clean_stack": [{"line": "Ti 2p", "layer": "electrode", "inner_atoms": 13, "of_which_a_hole_counts_in_the_mean": 1, "shift_eV": "the zero", "Ti 2p₃/₂ binding energy from the Fermi level, eV": {"r²SCAN": 455.04, "LAK": 454.91, "PBEsol": 455.49}, "standard_deviation_of_their_initial_state_shifts_in_PBEsol_eV": 0.03}, {"line": "N 1s", "layer": "electrode", "inner_atoms": 13, "of_which_a_hole_counts_in_the_mean": 1, "shift_eV": "the zero", "N 1s binding energy from the Fermi level, eV": {"r²SCAN": 397.29, "LAK": 397.24, "PBEsol": 397.5}, "standard_deviation_of_their_initial_state_shifts_in_PBEsol_eV": 0.02}, {"line": "Al 2p", "layer": "amorphous Al₂O₃", "inner_atoms": 20, "of_which_a_hole_counts_in_the_mean": 3, "shift_eV": "the zero", "Al 2p binding energy from the Fermi level, eV": {"r²SCAN": 74.41, "LAK": 74.45, "PBEsol": 74.41}, "standard_deviation_of_their_initial_state_shifts_in_PBEsol_eV": 0.33, "part of the line that is screening by the other layers, in the continuum model, eV": -0.52}], "the_same_atoms_in_the_clean_stack": [{"atom": "Ti117", "place": "in the electrode's outer plane at interface 1", "bonds_angstrom": {"O302": 1.913, "N106": 2.075, "N112": 2.109, "N113": 2.137, "N107": 2.171, "N83": 2.178}, "bader_charge": 2.04, "Ti 2p shift, eV": {"r²SCAN": 0.88, "LAK": 0.93, "PBEsol": 0.73}, "parts_of_PBEsol's_shift_eV": {"initial_state": 0.6, "final_state": 0.13}, "Ti 2p₃/₂ binding energy from the Fermi level, eV": {"r²SCAN": 455.92, "LAK": 455.85, "PBEsol": 456.21}}, {"atom": "Al277", "place": "2.9 Å into the amorphous Al₂O₃ from the electrode's outer plane at interface 1", "bonds_angstrom": {"O306": 1.745, "O207": 1.78, "O302": 1.789, "O229": 1.836}, "bader_charge": 2.58, "Al 2p shift, eV": {"r²SCAN": -0.17, "LAK": -0.19, "PBEsol": -0.15}, "parts_of_PBEsol's_shift_eV": {"initial_state": -0.03, "final_state": -0.12}, "Al 2p binding energy from the Fermi level, eV": {"r²SCAN": 74.24, "LAK": 74.26, "PBEsol": 74.26}, "its_gain_of_electrons_with_the_hole_in_r²SCAN": 0.0}, {"atom": "N106", "place": "in the electrode's outer plane at interface 1", "bonds_angstrom": {"Ti117": 2.075, "Ti126": 2.075, "Ti86": 2.14, "Ti116": 2.168, "Ti109": 2.186}, "bader_charge": -1.7, "N 1s shift, eV": {"r²SCAN": -0.74, "LAK": -0.76, "PBEsol": -0.7}, "parts_of_PBEsol's_shift_eV": {"initial_state": -0.61, "final_state": -0.09}, "N 1s binding energy from the Fermi level, eV": {"r²SCAN": 396.55, "LAK": 396.48, "PBEsol": 396.8}}], "with_the_defect": [{"place": "1.9 Å into the amorphous Al₂O₃ from the electrode's outer plane at interface 1", "new_bonds_angstrom": {"Ti117–N313": 1.77, "Al175–N313": 1.92, "Al277–N313": 1.83}, "atoms_with_a_hole": [{"atom": "N313", "which": "added", "place": "1.9 Å into the amorphous Al₂O₃ from the electrode's outer plane at interface 1", "bonds_angstrom": {"Ti117": 1.768, "Al277": 1.829, "Al175": 1.922}, "bond_angles_degrees": [108, 115, 125], "bader_charge": -1.81, "N 1s shift, eV": {"r²SCAN": -2.08, "LAK": -2.07, "PBEsol": -2.02}, "parts_of_PBEsol's_shift_eV": {"initial_state": -2.45, "final_state": 0.43}, "N 1s binding energy from the Fermi level, eV": {"r²SCAN": 395.21, "LAK": 395.16, "PBEsol": 395.48}, "its_gain_of_electrons_with_the_hole_in_r²SCAN": 0.0}, {"atom": "Ti117", "which": "bonded to the added N", "place": "in the electrode's outer plane at interface 1", "bonds_angstrom": {"N313": 1.768, "N106": 2.126, "N113": 2.152, "N112": 2.161, "N107": 2.197, "N83": 2.407}, "bader_charge": 1.97, "Ti 2p shift, eV": {"r²SCAN": 0.34, "LAK": 0.39, "PBEsol": 0.21}, "parts_of_PBEsol's_shift_eV": {"initial_state": -0.44, "final_state": 0.65}, "Ti 2p₃/₂ binding energy from the Fermi level, eV": {"r²SCAN": 455.38, "LAK": 455.3, "PBEsol": 455.7}, "change_eV": {"r²SCAN": -0.54, "LAK": -0.54, "PBEsol": -0.51}, "parts_of_PBEsol's_change_eV": {"initial_state": -1.03, "final_state": 0.52}}, {"atom": "Al277", "which": "bonded to the added N", "place": "2.9 Å into the amorphous Al₂O₃ from the electrode's outer plane at interface 1", "bonds_angstrom": {"O306": 1.747, "O207": 1.796, "N313": 1.829, "O229": 1.857}, "bader_charge": 2.56, "Al 2p shift, eV": {"r²SCAN": -0.83, "LAK": -0.87, "PBEsol": -0.76}, "parts_of_PBEsol's_shift_eV": {"initial_state": -0.44, "final_state": -0.32}, "Al 2p binding energy from the Fermi level, eV": {"r²SCAN": 73.58, "LAK": 73.58, "PBEsol": 73.65}, "its_gain_of_electrons_with_the_hole_in_r²SCAN": 0.0, "change_eV": {"r²SCAN": -0.66, "LAK": -0.68, "PBEsol": -0.62}, "parts_of_PBEsol's_change_eV": {"initial_state": -0.41, "final_state": -0.21}}, {"atom": "N106", "which": "3.1 Å from the defect's centre", "place": "in the electrode's outer plane at interface 1", "bonds_angstrom": {"Ti126": 2.066, "Ti86": 2.111, "Ti117": 2.126, "Ti116": 2.17, "Ti109": 2.202}, "bader_charge": -1.7, "N 1s shift, eV": {"r²SCAN": -0.89, "LAK": -0.91, "PBEsol": -0.85}, "parts_of_PBEsol's_shift_eV": {"initial_state": -0.77, "final_state": -0.08}, "N 1s binding energy from the Fermi level, eV": {"r²SCAN": 396.4, "LAK": 396.33, "PBEsol": 396.65}, "change_eV": {"r²SCAN": -0.15, "LAK": -0.15, "PBEsol": -0.14}, "parts_of_PBEsol's_change_eV": {"initial_state": -0.16, "final_state": 0.02}}], "near_atoms_angstrom": {"N313": [0.0, 0.0, 0.0], "Ti117": [0.25, 0.05, -1.75], "Al277": [1.38, -0.73, 0.95], "Al175": [-1.86, -0.37, 0.32], "O233": [-1.48, -2.27, -0.09], "O207": [0.49, -1.98, 1.88], "O272": [-2.38, 1.45, -0.08], "N113": [-1.83, -0.37, -2.11], "N112": [0.68, -2.03, -2.1], "N107": [-0.19, 2.18, -2.08], "O306": [2.35, 0.35, 1.92], "N106": [2.31, 0.5, -2.03], "O202": [1.52, 2.75, 0.12], "O229": [2.76, -1.57, 0.03], "O150": [-2.26, -1.1, 1.96], "Ti118": [-2.19, 1.77, -1.88], "Ti124": [-1.39, -2.49, -1.87]}, "PBEsol's initial-state changes of the near atoms' lines, with no hole, eV": {"Ti117 2p": -1.03, "Al277 2p": -0.41, "Al175 2p": -0.29, "O233 1s": -0.01, "O207 1s": -0.06, "O272 1s": -0.06, "N113 1s": -0.1, "N112 1s": -0.13, "N107 1s": -0.11, "O306 1s": -0.14, "N106 1s": -0.16, "O202 1s": -0.05, "O229 1s": -0.05, "O150 1s": -0.01, "Ti118 2p": -0.04, "Ti124 2p": -0.04}}], "agreement_of_the_functionals_on_the_changes": {"margin": 0.1, "all methods": {"on_each_atom's_sign": {"agree": 3, "disagree": 0}, "on_each_pair's_order": {"agree": 3, "disagree": 0}}, "LAK against r²SCAN": {"on_each_atom's_sign": {"agree": 3, "disagree": 0}, "on_each_pair's_order": {"agree": 3, "disagree": 0}, "mean_difference": -0.00667, "mean_absolute_difference_as_percent_of_the_mean_size": 1.5, "mean_absolute_difference_in_changes_between_atoms_as_percent_of_their_mean_size": 3.9}, "PBEsol against r²SCAN": {"on_each_atom's_sign": {"agree": 3, "disagree": 0}, "on_each_pair's_order": {"agree": 3, "disagree": 0}, "mean_difference": 0.0267, "mean_absolute_difference_as_percent_of_the_mean_size": 5.9, "mean_absolute_difference_in_changes_between_atoms_as_percent_of_their_mean_size": 5.9}}, "median minutes for one hole on 32 CPUs, with each functional starting from the last one's orbitals": {"PBEsol": 8.5, "r²SCAN": 7.6, "LAK": 5.1}, "run_times": ["single points of the ground state in VASP, in PBEsol, then r²SCAN, then LAK, 2 runs (312 atoms): 1,322 to 1,372 s each on 32 vCPUs (AMD EPYC).", "single points with a core hole in VASP, in PBEsol, then r²SCAN, then LAK, 12 runs (312 atoms): 826 to 1,626 s each on 32 vCPUs (AMD EPYC, Intel Xeon)."]}